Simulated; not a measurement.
{"formula": "C36H26Cd2Cl4N8", "space_group": "P-1", "property": "orbital make-up of the electronic states", "method": {"name": "r²SCAN+rVV10, with Löwdin's projections of the states", "program": "our DFT code", "known_error": "In our tests on 61 crystals, our DFT code and VASP agreed within 0.05 eV on a centre and 1 point on a share nine times in ten, but another choice of orbitals often changes a share by 10 to 60% of itself, and typically moves a centre by 0.1 eV, or by 0.3 for an early metal's d and 0.7 for a metal's p."}, "notes": ["Our DFT code projects the states on free atoms' orbitals, made orthogonal by Löwdin's method, and our own script averages over energy, so counts and shares are approximate.", "A shell's centre is the mean energy of the middle 80% of its filled states, over all its element's atoms, and its marks are the means around their 10% and 90% points. Its count includes its share of the bonds, so a formally empty shell has one too.", "In our tests against measurement (in arXiv:1505.05245 and arXiv:2007.11150), r²SCAN put the d states of Zn and Cd 1.6 to 3.2 eV too high.", "Energies are from the valence-band top, and states are counted down to −12 eV, or −17 for Cd 4d. A shell may have gaps between its marks, so its centre is a mean and needn't be a level. Weight in a distant band can pull a mark far out, and the centre too.", "The shares of the highest filled and the lowest empty state are means over any states that are degenerate with them. Those within 0.3 eV can differ, since a flatter band nearby can outweigh that state.", "The rest of the states lies in shells that aren't named, such as most elements' outer s, or in no orbital, as between the atoms. Most metals' empty p shells aren't projected on, so their neighbours' counts and shares take in part of that weight.", "The remaining notes are on the crystal's structure and ground state.", "In a crystal of molecules, the gap in r²SCAN+rVV10 was typically 35 to 45% narrower than by G₀W₀ in our tests."], "caution": "Some of these results are doubtful; see the notes after them.", "structure": {"cell": {"a": 9.346, "b": 9.274, "c": 9.796, "alpha": 88.19, "beta": 80.21, "gamma": 86.75}, "sites": [["Cd", "2i", 0.2291, 0.2405, 0.2723], ["C", "2i", 0.04, 0.3142, 0.7466], ["C", "2i", 0.0431, 0.174, 0.8003], ["C", "2i", 0.0614, 0.4902, 0.5449], ["C", "2i", 0.0693, 0.3374, 0.6037], ["C", "2i", 0.0767, 0.0607, 0.7095], ["C", "2i", 0.1089, 0.0925, 0.5689], ["C", "2i", 0.2051, 0.5304, 0.466], ["C", "2i", 0.2832, 0.7386, 0.5997], ["C", "2i", 0.2811, 0.5756, 0.9747], ["C", "2i", 0.2948, 0.636, 0.4958], ["C", "2i", 0.3239, 0.7084, 0.0098], ["C", "2i", 0.3689, 0.4956, 0.8726], ["C", "2i", 0.3951, 0.8269, 0.6007], ["C", "2i", 0.4017, 0.514, 0.3086], ["C", "2i", 0.4563, 0.7549, 0.9416], ["C", "2i", 0.4664, 0.2878, 0.6024], ["C", "2i", 0.4789, 0.1882, 0.5017], ["C", "2i", 0.4983, 0.5519, 0.805], ["N", "2i", 0.1052, 0.2275, 0.5158], ["N", "2i", 0.2719, 0.4603, 0.3531], ["N", "2i", 0.4206, 0.6241, 0.3939], ["N", "2i", 0.4591, 0.3202, 0.1576], ["H", "2i", 0.0155, 0.4063, 0.8138], ["H", "2i", 0.0202, 0.1551, 0.9114], ["H", "2i", 0.0334, 0.562, 0.6329], ["H", "2i", 0.077, 0.9497, 0.7474], ["H", "2i", 0.1419, 0.0079, 0.4941], ["H", "2i", 0.1862, 0.7422, 0.6783], ["H", "2i", 0.181, 0.5312, 0.0269], ["H", "2i", 0.2596, 0.7745, 0.0892], ["H", "2i", 0.337, 0.3898, 0.8507], ["H", "2i", 0.3908, 0.9067, 0.6799], ["H", "2i", 0.3709, 0.3019, 0.6805], ["H", "2i", 0.3901, 0.1186, 0.5008], ["H", "2i", 0.4966, 0.8569, 0.9658], ["Cl", "2i", 0.0379, 0.3004, 0.1306], ["Cl", "2i", 0.3154, 0.9856, 0.2555]], "relaxed_in": "r²SCAN+rVV10", "starting_structure": "a measured one from the Crystallography Open Database"}, "values": {"filled_shells": {"Cd 4d": {"electrons_per_atom": 10.0, "centre_eV": -7.3, "lower_mark_eV": -7.7, "upper_mark_eV": -6.2}, "C 2p": {"electrons_per_atom": 2.7, "centre_eV": -5.49, "lower_mark_eV": -9.8, "upper_mark_eV": -1.8}, "N 2p": {"electrons_per_atom": 3.4, "centre_eV": -5.15, "lower_mark_eV": -9.9, "upper_mark_eV": -1.9}, "H 1s": {"electrons_per_atom": 0.7, "centre_eV": -6.34, "lower_mark_eV": -10.1, "upper_mark_eV": -4.0}, "Cl 3p": {"electrons_per_atom": 5.7, "centre_eV": -1.75, "lower_mark_eV": -3.2, "upper_mark_eV": -1.3}}, "shares_within_0.3_eV_of_the_valence_band_top_percent": {"C 2p": 92, "N 2p": 6, "Cl 3p": 1, "the rest": 1}, "shares_within_0.3_eV_of_the_conduction_band_bottom_percent": {"C 2p": 67, "N 2p": 27, "the rest": 6}, "shares_of_the_highest_filled_state_percent": {"C 2p": 90, "N 2p": 8, "Cl 3p": 1, "the rest": 1}, "shares_of_the_lowest_empty_state_percent": {"C 2p": 68, "N 2p": 25, "Cl 3p": 1, "the rest": 6}}, "ground_state": {"method": "r²SCAN+rVV10", "program": "our DFT code", "energy_above_hull_meV_per_atom": 214, "magnetic_order": "none"}, "notes_on_the_results": {"notes": ["What a shell has below the lowest energy that is counted, as in the 2s bands of N, O and F, is left out, so its count can be short. That limit may run through a band here, so the marks and centres of H 1s may depend on it.", "The remaining notes are on the crystal's structure and ground state.", "Its volume ends 10% smaller than in the measured structure from which it began. The calculation leaves out thermal and zero-point expansion."]}, "run_times": {"this_property": ["Our DFT code, r²SCAN+rVV10 single point with density of states (76 atoms, 3×3×3 k-mesh, 6×6×6 k-mesh for the density of states): 3.6 min on 16 vCPUs (AMD EPYC)."]}}